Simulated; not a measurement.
{"formula": "RhGa3", "space_group": "Cmcm", "property": "electron–phonon coupling and superconductivity", "method": {"name": "Harmonic phonons and their coupling to the electrons by linear response in r²SCAN, without spin–orbit coupling, and then the isotropic Eliashberg equations, with an assumed μ* of 0.13, the conventional value (arXiv:cond-mat/9604124), which we take at the phonons' root mean square energy", "program": "dft", "known_error": "In our tests on 39 superconductors it gave 0.3 to 5.5 times the measured transition temperature, and typically 1.3 times, on 20 its λ was typically 1.5 times the value inferred from experiment, and a few metals that hardly superconduct, or don't, got transitions of up to 12 K."}, "notes": ["The mesh of phonons stands for a supercell 12 Å wide. The electrons' smearing of 0.4 eV, with which the phonons were calculated, can hide a weak charge-density wave. For the sums over the Fermi surface, the phonons and their coupling were interpolated onto a much denser mesh.", "Our own script gets the gap at 0 K, which is Δ and not 2Δ, from the isotropic transition by Mitrović's fit, the coherence length from that gap, and the penetration depth from λ and the plasma energy, as means over directions for a crystal without defects."], "structure": {"cell": {"a": 3.268, "b": 9.081, "c": 8.39}, "sites": [["Rh", "4c", 0, 0.2342, 0.25], ["Ga", "4c", 0, 0.9539, 0.25], ["Ga", "8f", 0, 0.3634, 0.5381]], "relaxed_in": "r²SCAN", "starting_structure": "a measured one from the Crystallography Open Database"}, "values": {"electron_phonon_coupling_lambda": 0.56, "lambda_by_the_element_that_moves": {"Rh": 0.15, "Ga": 0.41}, "three_lowest_branches_share_of_lambda_percent": 35, "most_strongly_coupled_share_of_the_zone_that_gives_half_of_lambda_percent": 42, "superconducting_temperature_K": 1.5, "superconducting_temperature_at_other_mu_star_K": {"0.10": 2.3, "0.16": 0.87}, "superconducting_temperature_anisotropic_K": 1.6, "superconducting_temperature_by_mcmillans_formula_K": 1.7, "superconducting_temperature_by_allen_and_dynes_formula_K": 1.8, "superconducting_gap_meV": 0.23, "gap_spread_percent": 42, "london_penetration_depth_nm": 56, "coherence_length_nm": 370, "sommerfeld_coefficient_with_phonon_enhancement_mJ_per_K2_per_mol_of_formula_units": 4.5, "states_of_both_spins_at_fermi_level_per_eV_per_atom": 0.31, "plasma_energy_eV": 4.4, "root_mean_square_fermi_speed_1e6_m_per_s": 0.62, "coupling_weighted_logarithmic_mean_phonon_energy_meV": 12, "coupling_weighted_root_mean_square_phonon_energy_meV": 15, "lambda_times_mean_square_phonon_energy_meV2": 130, "phonon_energy_below_which_half_of_lambda_lies_meV": 12, "highest_phonon_energy_meV": 29}, "ground_state": {"method": "r²SCAN", "program": "dft", "energy_above_hull_meV_per_atom": 0, "magnetic_order": "none"}, "notes_on_the_results": {"notes": ["The anisotropic transition temperature is from equations that let the gap vary over the Fermi surface, and follow the density of states away from the Fermi level. At a quarter of that temperature, the middle 90% of the states at the Fermi level have gaps of 0.19 to 0.29 meV, a spread of 42% of their mean.", "With an eighth of the points on the mesh for the Fermi surface, λ comes out within 1%, and the transition within 0.1 K. The full mesh's density of states is within 3% of the converged one. The phonons' own mesh wasn't refined. At q = (0, 0, 0.5), q = (0, 1, 0.5) and q = (0.5, 0.5, 0) in the reciprocal axes of the cell that is given, where a distortion would double the primitive cell, the phonons are merely interpolated, so an instability there could be missed.", "The remaining notes are on the crystal's structure and ground state.", "The crystal's relaxation began in space group Cmc2_1 with 8 atoms in the primitive cell, and ended within 0.03 Å of the higher symmetry of space group Cmcm."]}, "run_times": {"this_property": ["r²SCAN single point, 2 runs (8 atoms): 9 s (80 k-points) and 25 s (800 k-points) on 4 vCPUs (Intel Xeon).", "r²SCAN relaxation (8 atoms, 288 k-points, 6 steps): 13 s on 16 vCPUs (Intel Xeon).", "r²SCAN DFPT electron–phonon coupling with its ground state, Boltzmann resistivity and Eliashberg equations (8 atoms, 324 k-points, 12-point q-mesh, 6,144-point fine k- and q-mesh): 2.0 h on 60 vCPUs (Intel Xeon).", "Together these used 119 vCPU-hours."]}}